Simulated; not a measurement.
{"material": "perovskite NaTaO₃, as a (110) film at 0% biaxial strain", "wanted": "its permittivity, soft modes and gap, as a capacitor's dielectric", "series": ["perovskite NaTaO₃, as a (hkl) film at 0% biaxial strain: the film's plane changes", "perovskite ATaO₃, as a (110) film at 0% biaxial strain: A changes", "perovskite NaTaO₃, as a (110) film under biaxial strain: the strain changes"], "method": "Plane-wave PAW DFT in VASP 6.6.1 (a patched build, r10), at 0 K and without spin, in a neutral periodic cell, Na₄Ta₄O₁₂. It has a cutoff of 600 eV, mostly the GW potentials, a correction for Pulay stress, and 16 k-points, moved a quarter of a step off Γ. The learned potential PET-MAD searched for distortions from 34 shaken starts, in 2 orientations, and PBEsol relaxed its lowest 3 minima and went on from the lowest. Each functional relaxed the atoms and the lattice itself, and went on downhill wherever a vibration at Γ was unstable, alone or with a strain, whose stiffness was taken from the learned potential. So only distortions with this cell's period were tried. The film is a bulk cell with no surfaces, which can stretch and shear out of its plane. Its strain is counted from the stress-free cell's lattice in the same functional, made cubic at its own volume, and is positive in tension. Force constants are by central differences: along all 57 directions in PBEsol, and along the soft and polar ones (20 in r²SCAN+rVV10 and 17 in the LDA) in the others, with PBEsol's between the rest. Optical permittivities and Born charges are by perturbation theory, which VASP doesn't have for meta-GGAs. So each permittivity that is labelled r²SCAN+rVV10 has that functional's structure and forces, but PBEsol's optical part and Born charges on that structure. For fields of 1 MV/cm, the atoms are relaxed at fixed strain under the field's forces on their zero-field Born charges, with the symmetry that the field leaves. Gaps are on a finer mesh through Γ. A hybrid's is for the r²SCAN+rVV10 structure, as PBEsol's gap there plus the hybrid's change from it on a coarse mesh. The dielectric-dependent hybrid is PBE0 with its share of exact exchange set to 1 over PBEsol's mean optical permittivity there. In r²SCAN+rVV10 the force on an atom of Na has a numerical ripple as it crosses the real-space grid. That was measured by sliding the whole crystal rigidly, at one k-point, and taken off the force constants, though some of it remains in the structure and in the values in a field. ", "definitions": "Permittivities are relative and at fixed strain, for one domain with classical ions at 0 K, and have no part from moving walls, hopping defects or carriers. a, b and c are the conventional axes of the ideal perovskite structure, as this cell deforms them. Where it shears them, values along a, b and c are along the three perpendicular directions that lie nearest to them. A mean is a third of the trace. A numerical range is for every force constant being 0.1 eV/Å² stiffer or softer, and a permittivity is given as over a value where a direction that carries a dipole is too flat to resolve. The permittivity between two fields is the change in electric displacement over the change in field, each applied to the relaxed cell. An axis's soft mode is the lowest transverse vibration that gives at least a tenth of the ions' permittivity along it, or else the one that gives most. Where several give about a tenth, a slight change in the forces can change which that is. Even with no strain, a film's plane can split equal vibrations, and so their share. Vibrations within 5 per cm of each other count as one. A negative frequency is an imaginary one. A polar distortion is one that allows a polarisation which the ions on their ideal sites wouldn't, and may be only a dopant's off-centring. Shifts are from the nearest ideal sites, less the anions' mean shift. Their polarisation has no part from the electrons, and includes that of the atoms that move around a dopant or vacancy, which isn't ferroelectricity. Space groups hold within 0.012 Å, and coordinations are Hoppe's effective ones. A cell's framework is the bonds of the cations on Ta's sites, up to 1.3 times each one's mean length. The cell counts as its phase while it keeps most of the ideal framework's bonds, gains few others, and keeps roughly its shape, so it may be tilted, distorted, or rebuilt around a dopant.", "known_errors": ["Against measurements, where the first method is judged by marks that were set beforehand. In these checks alone, a cell with any polar distortion counts as having a 1/ε of 0, since none of the measured crystals is ferroelectric.", "1/ε of titanates and KTaO₃ at room temperature, in r²SCAN+rVV10, PBEsol and the LDA: 5 values are off by a mean 46%, 61% and 32%, or with signs −43%, −61% and −12% (mark 20%). That misses. Scored again afterwards, with each polar cell's own permittivity: 5 values are off by a mean 36%, 42% and 32%, or with signs −33%, −41% and −12%.", "1/ε of rutile, titanates and BaZrO₃ under 50 K, in r²SCAN+rVV10, PBEsol and the LDA: 6 values are off by a mean 32%, 49% and 31%, or with signs −27%, −49% and −2.7% (mark 20%). That misses.", "1/ε between undoped oxides or their axes, in r²SCAN+rVV10, PBEsol and the LDA: 20 changes are off by 23%, 24% and 26% of their mean size (mark 50%); the sign is right in 20, 20 and 20 of 20 (mark 80%). That passes. Scored again afterwards, with each polar cell's own permittivity: 20 changes are off by 24%, 26% and 26% of their mean size; the sign is right in 20, 19 and 20 of 20.", "Whether a crystal, alloy or strained film is ferroelectric when cold, in r²SCAN+rVV10, PBEsol and the LDA: it's right in 17, 15 and 17 of 19 (mark 80%). That passes.", "That misses.", "SrTiO₃'s permittivity between ±1 MV/cm at room temperature, from a fit that is probably extrapolated, and which of two directions in rutile a field lowers more, in r²SCAN+rVV10, PBEsol and the LDA: 1 value is off by 39%, 54% and 17%, or with signs 39%, 54% and 17% (mark 30%); the sign is right in 1, 1 and 1 of 1 (mark 100%). That misses.", "Undoped oxides' soft modes at room temperature, in r²SCAN+rVV10, PBEsol and the LDA: 11 values are off by a mean 17%, 27% and 15%, or with signs −14%, −27% and −9% (mark 15%). That misses.", "Lattice constants from rutile to RuO₂, IrO₂ and SnO₂, in r²SCAN+rVV10, PBEsol and the LDA: 6 changes are off by 10%, 17% and 16% of their mean size (mark 20%); the sign is right in 6, 6 and 6 of 6 (mark 100%). That passes.", "Undoped oxides' lattice constants at room temperature, in r²SCAN+rVV10, PBEsol and the LDA: 12 values are off by a mean 0.2%, 0.3% and 1.2%, or with signs −0.2%, −0.3% and −1.2% (mark 0.5%). That passes.", "Undoped oxides' optical permittivity, which for the first method is PBEsol's on its structure, in r²SCAN+rVV10, PBEsol and the LDA: 7 values are off by a mean 15%, 16% and 15%, or with signs 15%, 16% and 15% (mark 10%). That misses.", "Undoped oxides' gaps, mostly optical ones, in HSE06, the dielectric-dependent hybrid, r²SCAN+rVV10, PBEsol and the LDA: 18 values are off by a mean 8%, 6%, 29%, 42% and 40%, or with signs −2.6%, 3.0%, −29%, −42% and −40% (mark 10%); 11 changes are off by 38%, 20%, 38%, 48% and 43% of their mean size (mark 50%); the sign is right in 10, 11, 10, 9 and 10 of 11 (mark 80%). That passes.", "A ferroelectric cell's permittivity is that of one frozen domain. So a dopant or strain that makes it more polar can lower it here, and yet raise it at room temperature, by bringing the Curie point nearer. No such permittivity has a check against measurements.", "A finer k-mesh moved a soft mode's force constant by up to 0.1 eV/Å² in rutile, anatase and SrTiO₃, which is about 3% of a permittivity of 100, and 30% of one of 1,000. Equivalent axes can differ by as much. Four cases were repeated whole on finer meshes, which moved their gaps by under 1%.", "In the first 63 repeats in Quantum ESPRESSO, with other potentials, PBEsol's 1/ε differed by a median 3%. Soft crystals differed more: KTaO₃'s permittivity was about 330 here and 2,500 there, and BaO's 109 and 75.", "The learned potential slightly favours polar forms. Of the first 135 cells that were searched again from another seed, two ended lower, by 1 and 4 meV per formula unit. "], "static_permittivity_along_a_b_c": {"r²SCAN+rVV10": [117, 124], "PBEsol": [160, 179], "LDA": [109, 116, 114]}, "optical_permittivity_along_a_b_c": {"PBEsol on the r²SCAN+rVV10 structure": [5.26, 5.28, 5.27], "PBEsol": [5.26, 5.27, 5.26], "LDA": [5.29, 5.31, 5.29]}, "normal to the film": {"static_permittivity's_numerical_range": {"r²SCAN+rVV10": [114, 129], "PBEsol": [156, 188], "LDA": [108, 124]}}, "its_share_of_the_ions'_permittivity": {"r²SCAN+rVV10": [0.76, 0.86, 0.79], "PBEsol": [0.39, 0.89, 0.63], "LDA": [0.3, 0.79, 0.54]}, "the_cell's_lowest_and_highest_optical_vibration_per_cm": {"PBEsol": [59, 938]}, "gap_eV": {"r²SCAN+rVV10": 3.27, "PBEsol": 2.66, "LDA": 2.78, "HSE06": 4.26, "dielectric-dependent hybrid": 4.49}, "dielectric-dependent_hybrid's_share_of_exact_exchange": 0.19, "space_group": {"r²SCAN+rVV10": "P-1", "PBEsol": "P-1", "LDA": "P-1"}, "a_b_c_A": {"r²SCAN+rVV10": [3.865, 3.872, 3.867], "PBEsol": [3.888, 3.895, 3.89], "LDA": [3.844, 3.851, 3.847]}, "angles_deg": {"r²SCAN+rVV10": [90.4, 90.4, 90.0], "PBEsol": [90.3, 90.3, 90.0], "LDA": [90.4, 90.4, 90.0]}, "volume_per_formula_unit_A3": {"r²SCAN+rVV10": 57.87, "PBEsol": 58.91, "LDA": 56.94}, "mean_polar_shift_of_Ta_along_a_b_c_A": {"r²SCAN+rVV10": [0.0, 0.0, 0.0], "PBEsol": [0.0, 0.0, 0.0], "LDA": [0.0, 0.0, 0.0]}, "mean_angle_at_the_anions_that_join_octahedra_deg": {"r²SCAN+rVV10": 155.5, "PBEsol": 158.2, "LDA": 155.0}, "as_a_film": {"normal_along_a_b_c": [0.71, 0.71, 0.0], "mean_stress_in_the_plane_GPa": {"r²SCAN+rVV10": 0.0, "PBEsol": 0.0, "LDA": 0.0}, "energy_over_the_stress-free_cell_meV_per_formula_unit": {"r²SCAN+rVV10": 1.5, "PBEsol": 0.6, "LDA": 1.5}}, "what_explains_them_in_r²SCAN+rVV10": {"by_element": {"Na": {"mean_bond_A": 2.521, "shortest_bond_A": 2.362, "coordination": 7.8, "largest_shift_A": 0.16, "mean_PBEsol_born_charge_along_a_b_c_e": [1.07, 1.09, 1.07]}, "Ta": {"mean_bond_A": 1.979, "shortest_bond_A": 1.977, "coordination": 6.0, "largest_shift_A": 0.0, "mean_PBEsol_born_charge_along_a_b_c_e": [8.3, 8.32, 8.3]}, "O": {"largest_shift_A": 0.43, "mean_PBEsol_born_charge_along_a_b_c_e": [-3.12, -3.14, -3.13]}}, "framework's_bonds": {"ideal": 24, "lost": 0, "new": 0}, "valence_edge": {"over_the_mean_potential_at_the_oxygen_cores_eV": 121.99, "elements'_shares": {"O": 0.98}}, "conduction_edge": {"over_the_mean_potential_at_the_oxygen_cores_eV": 125.26, "elements'_shares": {"Ta": 0.95, "O": 0.05}}}, "changes": {"from": "perovskite NaTaO₃, stress-free", "1000 over the mean static permittivity": {"r²SCAN+rVV10": 0.0, "PBEsol": 0.0, "LDA": 0.0, "methods_agree_on_the_sign": "too close to tell"}, "the gap, in eV": {"r²SCAN+rVV10": -0.02, "PBEsol": -0.02, "LDA": -0.02, "HSE06": -0.02, "dielectric-dependent hybrid": -0.01, "methods_agree_on_the_sign": "too close to tell"}}, "r²SCAN+rVV10_structure": {"cell_A": [[3.865, 0.004, -3.893], [3.865, 0.004, 3.842], [0.005, -7.744, 0.051]], "fractional_positions": {"Na": "0.9716 0.0040 0.4998; 0.0284 0.9960 0.0002; 0.4719 0.4958 0.4996; 0.5281 0.5042 0.0004", "Ta": "0.0000 0.5000 0.7500; 0.0000 0.5000 0.2500; 0.5000 0.0000 0.7500; 0.5000 0.0000 0.2500", "O": "0.0161 0.5728 0.4999; 0.9839 0.4272 0.0001; 0.2093 0.2088 0.7129; 0.5154 0.9271 0.5002; 0.2102 0.2091 0.2872; 0.4846 0.0729 0.9998; 0.2905 0.7087 0.7876; 0.2900 0.7092 0.2126; 0.7095 0.2913 0.7124; 0.7907 0.7912 0.7871; 0.7100 0.2908 0.2874; 0.7898 0.7909 0.2128"}}, "run_times": ["a search with the learned potential PET-MAD, 2 runs (20 atoms): 73 to 101 s each on 16 vCPUs (AMD EPYC, Intel Xeon).", "PBEsol relaxation in VASP, 7 runs (20 atoms): 74 to 219 s each on 16 vCPUs (AMD EPYC, Intel Xeon).", "PBEsol forces on displaced atoms in VASP, 6 runs (20 atoms): 404 to 953 s each on 16 vCPUs (AMD EPYC, Intel Xeon).", "r²SCAN+rVV10 relaxation in VASP, 2 runs (20 atoms): 1,005 to 1,097 s each on 16 vCPUs (AMD EPYC, Intel Xeon).", "PBEsol permittivity and Born charges by perturbation theory in VASP, 3 runs (20 atoms): 487 to 526 s each on 16 vCPUs (AMD EPYC).", "r²SCAN+rVV10 forces on displaced atoms in VASP, 9 runs (20 atoms): 469 to 849 s each on 16 vCPUs (AMD EPYC, Intel Xeon).", "r²SCAN+rVV10 forces on a crystal that slides across the grid in VASP, 6 runs (20 atoms): 260 to 684 s each on 16 vCPUs (AMD EPYC, Intel Xeon).", "r²SCAN+rVV10 relaxation under constant forces in VASP, 3 runs (20 atoms): 692 to 1,309 s each on 16 vCPUs (AMD EPYC).", "r²SCAN+rVV10 levels on a fine mesh in VASP (20 atoms): 217 s on 16 vCPUs (Intel Xeon).", "PBEsol relaxation under constant forces in VASP (20 atoms): 290 s on 16 vCPUs (AMD EPYC).", "PBEsol levels on a fine mesh in VASP, 3 runs (20 atoms): 117 to 158 s each on 16 vCPUs (AMD EPYC, Intel Xeon).", "LDA relaxation in VASP, 2 runs (20 atoms): 160 to 255 s each on 16 vCPUs (AMD EPYC).", "LDA forces on displaced atoms in VASP, 3 runs (20 atoms): 370 to 512 s each on 16 vCPUs (AMD EPYC).", "LDA permittivity and Born charges by perturbation theory in VASP (20 atoms): 466 s on 16 vCPUs (AMD EPYC).", "LDA relaxation under constant forces in VASP (20 atoms): 221 s on 16 vCPUs (AMD EPYC).", "LDA levels on a fine mesh in VASP (20 atoms): 157 s on 16 vCPUs (AMD EPYC).", "HSE06 single point in VASP, 2 runs (20 atoms): 523 to 543 s each on 32 vCPUs (AMD EPYC).", "dielectric-dependent hybrid single point in VASP (20 atoms): 353 s on 32 vCPUs (Intel Xeon)."]}